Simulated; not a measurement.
{"formula": "HgCd4Te5", "space_group": "R3m", "property": "Seebeck coefficient against doping and temperature", "of": {"carriers": "electrons"}, "method": {"name": "Boltzmann equation at a constant relaxation time, on HSE06's bands with spin–orbit coupling, as our own script fitted them to its levels and r²SCAN's", "program": "The DFT code and BoltzTraP2 26.3.1", "known_error": "In our tests on 16 doped crystals with gaps under 1 eV in r²SCAN, it missed 66 measured coefficients by 20 μV/K in the median, and nine in ten by under 70. Our checks add no k-points between the lines that a note describes, so a value can occasionally be off by several times what they show, above all where many bands cross near an edge, as in a supercell."}, "notes": ["Each mass is that of one parabolic band with as many electrons and the same conductivity or Seebeck coefficient. Those are of the electrons alone, and count the undoped crystal's own among them.", "The values without an axis are for grains of all orientations side by side.", "While one sign of carrier conducts, the coefficient depends on how the relaxation time changes with energy, and not on its length. The second set of values has scattering in proportion to the density of states, which in doped crystals missed measurements by more, nearly always falling short, and sometimes had the wrong sign.", "The highest power factor is sought among the dopings of 10¹⁷ to 10²¹ per cm³ that give the coefficient the carriers' own sign, and leave the Fermi level within 0.5 eV of the gap.", "Doping only moves the Fermi level in the static crystal's bands, which is crude at 10²¹ per cm³. Phonon drag and polarons are left out, and whether the crystal can be so doped or so heated isn't calculated.", "The remaining notes are on the crystal's structure and ground state.", "The ground state's two gaps alone don't show whether spin–orbit coupling has inverted the bands.", "Without spin–orbit coupling, a narrow gap in r²SCAN+rVV10 of a compound of Sb, Te, Hg or Tl can be too wide as well as too narrow.", "With spin–orbit coupling a gap in r²SCAN+rVV10 is usually too narrow, unless the bands are inverted, so it needn't be nearer the real one than the gap without."], "caution": "Some of these results are doubtful; see the notes after them.", "structure": {"cell": {"a": 4.61, "c": 56.435}, "sites": [["Hg", "3a", 0, 0, 0], ["Cd", "3a", 0, 0, 0.2], ["Cd", "3a", 0, 0, 0.3999], ["Cd", "3a", 0, 0, 0.5999], ["Cd", "3a", 0, 0, 0.8], ["Te", "3a", 0, 0, 0.0501], ["Te", "3a", 0, 0, 0.25], ["Te", "3a", 0, 0, 0.45], ["Te", "3a", 0, 0, 0.6499], ["Te", "3a", 0, 0, 0.85]], "relaxed_in": "r²SCAN+rVV10", "starting_structure": "a calculated one from the Alexandria database"}, "values": {"net_doping_per_cm3": [1e+18, 1e+19, 1e+20, 1e+21], "seebeck_coefficient_microvolt_per_K": {"300 K": [-171, -55, null, null], "600 K": [-261, -106, null, null], "900 K": [-317, -150, null, null]}, "seebeck_coefficient_with_scattering_by_density_of_states_microvolt_per_K": {"300 K": [-121, -19, null, null], "600 K": [-197, -47, null, null], "900 K": [-248, -78, null, null]}, "seebeck_coefficient_by_axis_microvolt_per_K": {"a": {"300 K": [-172, -56, null, null], "600 K": [-263, -110, null, null], "900 K": [-322, -156, null, null]}, "c": {"300 K": [-170, -51, null, null], "600 K": [-255, -95, null, null], "900 K": [-305, -130, null, null]}}, "conductivity_over_relaxation_time_1e18_per_ohm_m_s": {"300 K": [0.34, 2.6, null, null], "600 K": [0.29, 2.4, null, null], "900 K": [0.26, 2.2, null, null]}, "conductivity_over_relaxation_time_by_axis_1e18_per_ohm_m_s": {"a": {"300 K": [0.36, 2.8, null, null], "600 K": [0.32, 2.7, null, null], "900 K": [0.29, 2.5, null, null]}, "c": {"300 K": [0.28, 2.1, null, null], "600 K": [0.24, 1.9, null, null], "900 K": [0.2, 1.6, null, null]}}, "undoped_seebeck_coefficient_microvolt_per_K": {"600 K": -469, "900 K": -322}, "undoped_seebeck_coefficient_with_scattering_by_density_of_states_microvolt_per_K": {"600 K": -632, "900 K": -420}, "undoped_seebeck_coefficient_by_axis_microvolt_per_K": {"a": {"600 K": -433, "900 K": -307}, "c": {"600 K": -575, "900 K": -370}}, "undoped_conductivity_over_relaxation_time_1e18_per_ohm_m_s": {"600 K": 0.0018, "900 K": 0.036}, "undoped_conductivity_over_relaxation_time_by_axis_1e18_per_ohm_m_s": {"a": {"600 K": 0.002, "900 K": 0.04}, "c": {"600 K": 0.0014, "900 K": 0.027}}, "undoped_carriers_of_each_sign_per_cm3": {"600 K": 5000000000000000.0, "900 K": 1.2e+17}, "fermi_level_above_the_conduction_band_bottom_eV": {"300 K": [0.03, 0.19, null, null], "600 K": [-0.02, 0.17, null, null], "900 K": [-0.09, 0.14, null, null]}, "conductivity_mass_in_electron_masses": {"300 K": [0.084, 0.11, null, null], "600 K": [0.096, 0.12, null, null], "900 K": [0.11, 0.13, null, null]}, "seebeck_mass_in_electron_masses": {"300 K": [0.074, 0.086, null, null], "600 K": [0.08, 0.089, null, null], "900 K": [0.087, 0.094, null, null]}, "highest_power_factor_over_relaxation_time_1e10_W_per_m_K2_s": {"300 K": 1.0, "600 K": 2.8, "900 K": 5.0}, "doping_at_that_power_factor_per_cm3": {"300 K": 2e+18, "600 K": 6e+18, "900 K": 1e+19}, "seebeck_coefficient_at_that_power_factor_microvolt_per_K": {"300 K": -138, "600 K": -135, "900 K": -138}, "gap_of_these_bands_eV": 0.75}, "ground_state": {"method": "r²SCAN+rVV10", "program": "dft", "energy_above_hull_meV_per_atom": 2, "magnetic_order": "none"}, "notes_on_the_results": {"notes": ["The bands are r²SCAN's, corrected by a fit to HSE06's own levels at 34 k-points. Near the edges the fit misses a point that is left out of it by about 2 meV, on average.", "The bands have a gap of 0.75 eV, against a gap of 0.40 eV in r²SCAN with spin–orbit coupling.", "The sums count the calculated bands' states within 1.2 eV of the band edges, with BoltzTraP2's limit on the Fermi function's argument (fd._FD_XMAX) set to 60. For the second set, our script finds the mean squared velocity at each energy in bins of 0.005 meV, on up to eight randomly shifted k-meshes.", "BoltzTraP2 interpolated the bands from 151 k-points that symmetry leaves distinct, and misses further points near the edges by about 1 meV. The crystal's lattice planes lie up to 18.8 Å apart, so each k-point near a band edge was put on a line of 16 across the zone, at right angles to those planes. As a check, the sums were repeated with lines of half as many, and with a Fourier series that is smoother from one line to the next, each time with other random shifts. That changes the given tables of Seebeck coefficients and conductivities by 1% or less, with a coefficient's size taken as at least 86 μV/K and at most 500.", "The undoped values hang on the gap, and the coefficient above all on the assumption that electrons and holes have the same relaxation time. At 600 K they hold only for a perfect crystal, since a real one's defects can outnumber so few carriers. At 300 K so few carriers cross the gap that they aren't given.", "A null Seebeck coefficient at one doping is where the Fermi level would lie over 0.5 eV beyond the gap, which wasn't calculated."]}, "run_times": {"this_property": ["r²SCAN single point, 2 runs (10 atoms): 9 s (25 k-points) and 20 s (128 k-points) on 4 vCPUs (AMD EPYC).", "r²SCAN single point with band energies (10 atoms, 100 k-points, bands at 58 k-points): 12 s on 16 vCPUs (AMD EPYC).", "r²SCAN single point with band energies (10 atoms, 100 k-points, bands at 7 k-points): 15 s on 4 vCPUs (AMD EPYC).", "r²SCAN+SOC single point with band energies, 7 runs (10 atoms, 64 k-points): from 11 s (bands at 4 k-points) to 83 s (bands at 53 k-points) on 16 vCPUs, summing to 4.4 min.", "Gaussian-process model of a hybrid's correction to the bands, 3 runs: 1 to 3 s each on 4 vCPUs (AMD EPYC), summing to 5 s.", "HSE06+SOC single point with band energies, 4 runs (10 atoms, 16 k-points, light settings): from 80 s (bands at 6 k-points) to 2.1 min (bands at 9 k-points) on 32 vCPUs (AMD EPYC), summing to 7.2 min.", "BoltzTraP2, band interpolation and Boltzmann transport, 3 runs (10 atoms, 22 bands): from 29 s to 43 s (both of those: 151 irreducible k-points) on 4 vCPUs (AMD EPYC), summing to 1.8 min.", "Together these used 5.2 vCPU-hours."]}}